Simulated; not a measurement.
{"formula": "CuFeS2", "space_group": "I-42d", "property": "lattice thermal conductivity", "of": {"temperature_K": 300}, "method": {"name": "the phonons' Boltzmann equation with three-phonon, four-phonon and isotope scattering but none by spins, and wave-like tunnelling between branches, on forces from r²SCAN", "program": "The DFT code, phono3py 4.13 and FourPhonon 1.3, with our own scripts for the force constants", "known_error": "In our test of r²SCAN near 300 K on 44 crystals that are bonded in three dimensions, it lay typically 13% above single crystals' measured values and 50% above polycrystals', and one in ten was off by a factor of 2. None of those was a metal or a magnet, or held hydrogen."}, "notes": ["The crystal is taken as perfectly ordered, and any mixing of its elements on one kind of site, as in a solid solution, would usually lower the conductivity, and greatly if their masses differ widely.", "The conductivity is a mean over directions, for the perfect lattice as it is at 0 K, whether or not that survives to this temperature.", "The force constants were fitted to the forces in 140 randomly displaced supercells, with Born charges found by perturbation theory with PBEsol+U, on the crystal as relaxed in that, with a U of 3.5 eV on Fe.", "The forces are those of the antiferromagnetic state that was calculated, at 0 K. Heat that the spins carry is left out, and so is their scattering of phonons. That scattering would lower the lattice's part, above all where the spins are disordered. In our test at 300 K, MnF₂, MnO and MnTe, and NiO and Fe₂O₃ with a U, came out at 0.7 to 1.4 times their measured conductivities, but Cr₂O₃ at 3.4 times.", "The strongest bonds set the cubic forces' share, which says little of a loosely held atom.", "The carriers' medians are weighted by the heat that each mode carries, and that of the free path needn't be the product of the other two. These medians follow whichever modes still carry the heat, so more scattering can raise them.", "Branches are counted from the lowest at each wavevector.", "The phonons' mesh has 1,210 wavevectors, and a listed mode's share of the heat is that of all its equivalent wavevectors together. The modes nearest Γ also stand for the longer waves that the mesh misses, so their shares, and those of the lowest frequencies, depend on the mesh. The four-phonon rates are sampled at random, so the lifetime and share of a mode that is scattered mostly that way can be far off.", "Tunnelling between branches is in the conductivity, and is left out of the shares of the heat and of the medians.", "The grains' walls are taken to scatter every phonon.", "The heat capacity and the diffusivity too are the vibrations' alone.", "Wavevectors q are in the reciprocal axes of the conventional cell.", "The remaining notes are on the crystal's structure and ground state.", "r²SCAN's large moments can open a gap in a chalcogenide or pnictide of Fe, Co or Ni that is really a metal, as FeSe is, though a real gap may also be over twice as wide.", "r²SCAN can choose the wrong magnetic order, or give one to a crystal that really has none."], "values": {"conductivity_W_per_m_K": 12, "conductivity_by_axis_W_per_m_K": {"a": 12, "b": 12, "c": 12}, "isotopically_pure_conductivity_W_per_m_K": 12, "conductivity_in_100_nm_grains_W_per_m_K": 4.2, "frequency_below_which_heat_is_carried_in_100_nm_grains_cm-1": {"50%": 54, "90%": 120}, "percent_of_heat_by_the_lowest_three_branches_in_100_nm_grains": 82, "lattice_thermal_diffusivity_mm2_per_s": 5.6, "isochoric_heat_capacity_MJ_per_m3_K": 2.07, "heat_carriers": {"median_free_path_nm": 220, "median_speed_km_per_s": 2.5, "median_lifetime_ps": 85, "percent_of_heat_capacity_that_carries_half_the_heat": 0.48}, "frequency_below_which_heat_is_carried_cm-1": {"50%": 37, "90%": 65}, "percent_of_heat_by_frequency_cm-1": {"0 to 20": 14, "20 to 40": 37, "40 to 60": 34, "60 to 80": 8, "80 to 100": 1, "100 to 120": 2, "over 120": 4}, "percent_of_heat_by_branch": {"1": 37, "2": 32, "3": 24, "4": 0, "5": 1, "6": 0, "7 to 24": 6}, "modes_that_carry_the_most_heat": [{"branch": 3, "at": "q = (1/11, 0, 0)", "equivalent_wavevectors": 4, "frequency_cm-1": 29, "speed_km_per_s": 5.0, "lifetime_ps": 180, "percent_of_heat": 6.7}, {"branch": 3, "at": "q = (1/11, 0, 1/5)", "equivalent_wavevectors": 8, "frequency_cm-1": 45, "speed_km_per_s": 5.0, "lifetime_ps": 74, "percent_of_heat": 5.0}, {"branch": 3, "at": "q = (0, 0, 1/5)", "equivalent_wavevectors": 2, "frequency_cm-1": 32, "speed_km_per_s": 4.9, "lifetime_ps": 190, "percent_of_heat": 3.8}, {"branch": 2, "at": "q = (1/11, 0, 0)", "equivalent_wavevectors": 4, "frequency_cm-1": 16, "speed_km_per_s": 2.8, "lifetime_ps": 330, "percent_of_heat": 3.6}, {"branch": 1, "at": "q = (1/11, 0, 1/5)", "equivalent_wavevectors": 8, "frequency_cm-1": 18, "speed_km_per_s": 2.0, "lifetime_ps": 310, "percent_of_heat": 3.5}, {"branch": 2, "at": "q = (1/11, 0, 1/5)", "equivalent_wavevectors": 8, "frequency_cm-1": 25, "speed_km_per_s": 2.8, "lifetime_ps": 150, "percent_of_heat": 3.2}, {"branch": 1, "at": "q = (1/11, 0, 0)", "equivalent_wavevectors": 4, "frequency_cm-1": 16, "speed_km_per_s": 2.8, "lifetime_ps": 280, "percent_of_heat": 3.1}, {"branch": 3, "at": "q = (1/11, 1/11, 0)", "equivalent_wavevectors": 4, "frequency_cm-1": 43, "speed_km_per_s": 5.1, "lifetime_ps": 93, "percent_of_heat": 3.1}], "heat_capacity_weighted_anharmonic_linewidth_percent_of_frequency": 3.0, "cubic_forces_at_classical_thermal_displacements_percent_of_harmonic": 23, "four_phonon_percent_of_heat_carrying_phonons_scattering": 20, "tunnelling_percent_of_conductivity": 1}, "measured": ["The measured thermal conductivity of the lattice is 10.5 W/(m K), at 300 K, by steady-state longitudinal heat flow, on a piece of natural mineral (Popov et al., Condensed Matter and Interphases, 2020).", "Defects scatter too, so a real sample's value tends to lie below a perfect crystal's.", "Measured: thermal conductivity 8.42 W/(m K) (298 K, lattice part).", "Measured: thermal conductivity 0.065 W/(cm K) (chalcopyrite).", "Measured: thermal conductivity 8.5 W/(m K) (chalcopyrite, 298 K).", "Measured: thermal conductivity 8.19 W/(m K) (chalcopyrite, polycrystal, 298 K)."], "structure": {"cell": {"a": 5.262, "c": 10.398}, "sites": [["Cu", "4a", 0, 0, 0], ["Fe", "4b", 0, 0, 0.5], ["S", "8d", 0.2548, 0.25, 0.125]], "relaxed_in": "r²SCAN", "starting_structure": "a measured one from the Crystallography Open Database"}, "ground_state": {"method": "r²SCAN", "program": "dft", "energy_above_hull_meV_per_atom": 0, "magnetic_order": "antiferromagnetic"}, "notes_on_the_results": {"notes": ["The conductivity would be 25% higher without four-phonon scattering, and 1% higher in the relaxation-time approximation.", "Our own correction for the longest sound waves, which phono3py's mesh samples poorly, gives 16% of the conductivity.", "Tunnelling isn't calculated again for the mean values without four-phonon scattering, with one isotope of each element and in grains, but is held at 0.15 W/(m K).", "By the fitted force constants, the lowest optical mode at Γ is 84 cm⁻¹, moving the atoms mostly perpendicular to c, with 74% of its kinetic energy on Cu and 19% on S; and the lowest mode of the waves that double the cell, at q = (1/2, 1/2, 0), is 65 cm⁻¹, with 69% of its kinetic energy on Cu and 25% on S.", "A separate calculation of its harmonic spectrum, by frozen waves, found no imaginary mode at its own wavevectors."]}, "run_times": {"this_property": ["Drawing of randomly displaced supercells: 1 s on 4 vCPUs (Intel Xeon).", "r²SCAN single point, 144 runs (spin-polarised): from 12 s (24 atoms, 16 k-points) to 60 s (40 atoms, 24 k-points) on 16 vCPUs (AMD EPYC), summing to 54 min.", "PBEsol+U single point, 2 runs (8 atoms, spin-polarised): 15 s (75 k-points) and 35 s (256 k-points) on 4 vCPUs (Intel Xeon 6975P-C).", "PBEsol+U relaxation (8 atoms, 128 k-points, spin-polarised, 5 steps): 20 s on 4 vCPUs (AMD EPYC 9R45).", "PBEsol+U relaxation (8 atoms, 245 k-points, spin-polarised, 2 steps): 10 s on 16 vCPUs (AMD EPYC).", "PBEsol+U single point with band energies, 3 runs (8 atoms, 245 k-points, spin-polarised): from 15 s (bands at 30 k-points) to 44 s (bands at 249 k-points) on 4 vCPUs (AMD EPYC), summing to 80 s.", "PBEsol+U DFPT permittivity and Born charges with their ground state (8 atoms, 245 k-points, 384-point k-mesh for the field's response in a reduced basis, 2,240-point k-mesh for the sum of the electric susceptibility, spin-polarised): 5.5 min on 16 vCPUs (Intel Xeon).", "phono3py and FourPhonon, phonon Boltzmann transport with three-phonon scattering and randomly sampled four-phonon processes, after a fit of force constants to given forces (8 atoms, 1,210 three-phonon q-points): 3.5 min on 16 vCPUs (AMD EPYC).", "Together these used 17 vCPU-hours."]}}